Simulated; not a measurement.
{"material": "amorphous Ti₆₁La₃₉ oxide", "nominal_atomic_percent": {"La": 13.9, "O": 64.35, "Ti": 21.75}, "how_its_cells_were_made": "The learned potential PET-MAD-S 1.6 cooled 6 melts of about 101 atoms (starting temperature 3500 to 3900 K) at 77 to 230 K/ps, with its pressure corrected to DFT's, to 45% of their starting temperature, and then to 300 K in a few ps. VASP, in r²SCAN+rVV10 without spin, then relaxed each glass's atoms and volume at 0 K. Springs kept the hot anions from pairing. So fast a quench leaves more disorder than a real glass has, and the composition may really crystallise or unmix.", "cell": "Number 2 of 6. One cell's values scatter about the glass's.", "atoms_in_the_cell": {"La": 14, "O": 65, "Ti": 22}, "structure": {"method": "A learned potential's quench, last relaxed in r²SCAN+rVV10 by our DFT code.", "cubic_cell_side_angstrom": 10.965, "positions_angstrom": {"La": [[6.71, 8.02, 2.05], [6.6, 10.96, 6.66], [8.76, 6.33, 5.07], [5.53, 4.87, 3.99], [3.2, 8.52, 7.53], [10.51, 8.47, 2.04], [10.73, 10.04, 6.15], [1.37, 5.61, 4.66], [7.85, 4.06, 7.95], [4.69, 2.87, 10.77], [8.43, 1.22, 0.83], [7.12, 7.66, 8.72], [0.45, 1.36, 3.32], [5.23, 0.63, 3.0]], "O": [[3.63, 9.83, 1.97], [2.52, 2.83, 0.92], [1.08, 9.01, 10.74], [5.89, 7.7, 10.83], [7.1, 5.58, 2.31], [10.68, 2.22, 1.11], [8.72, 7.42, 0.76], [5.53, 0.67, 0.4], [0.95, 3.79, 2.91], [1.39, 9.99, 8.06], [9.96, 7.82, 9.3], [7.88, 5.61, 9.92], [1.66, 0.04, 5.12], [1.47, 2.77, 9.47], [0.3, 1.24, 7.29], [4.5, 6.73, 8.77], [3.53, 8.96, 4.96], [1.55, 7.77, 3.28], [6.77, 9.96, 9.08], [6.45, 5.88, 7.25], [4.66, 1.18, 5.62], [1.73, 2.94, 5.47], [1.61, 7.29, 8.63], [2.9, 1.54, 7.41], [9.12, 6.18, 7.43], [8.6, 8.31, 3.44], [8.43, 9.77, 5.72], [3.25, 4.84, 3.56], [0.97, 4.99, 7.19], [8.15, 1.78, 6.92], [3.35, 4.11, 8.09], [0.07, 0.69, 9.79], [9.98, 10.49, 3.49], [4.59, 7.34, 3.18], [2.65, 5.42, 10.32], [6.11, 9.6, 4.29], [9.29, 4.68, 0.8], [3.93, 9.5, 9.76], [0.26, 6.62, 0.77], [2.92, 1.65, 3.52], [0.13, 5.49, 9.54], [10.14, 1.76, 5.25], [10.22, 5.87, 3.24], [7.38, 1.1, 4.35], [5.66, 3.52, 8.61], [5.31, 5.13, 0.25], [0.16, 7.5, 6.18], [9.49, 9.99, 0.2], [4.9, 3.84, 6.12], [4.8, 3.0, 2.4], [9.47, 10.4, 8.22], [6.97, 3.1, 0.68], [9.11, 2.93, 3.08], [7.58, 4.05, 5.24], [3.06, 7.65, 0.46], [10.06, 3.23, 8.01], [10.22, 4.32, 5.36], [3.96, 6.51, 6.06], [7.34, 10.47, 2.21], [5.58, 8.72, 6.86], [2.68, 0.6, 10.21], [6.57, 6.91, 4.69], [1.39, 0.14, 1.32], [8.39, 1.86, 9.62], [5.15, 1.04, 8.49]], "Ti": [[10.88, 6.57, 7.78], [1.6, 0.77, 8.52], [9.6, 6.26, 10.69], [9.49, 1.4, 8.32], [5.33, 10.72, 9.78], [1.17, 1.66, 0.19], [2.79, 1.37, 5.46], [2.64, 9.92, 0.29], [3.19, 8.47, 3.22], [10.4, 9.69, 9.72], [2.98, 3.29, 2.65], [10.19, 4.27, 2.39], [4.71, 5.44, 7.31], [8.46, 2.49, 4.87], [1.69, 4.46, 8.96], [4.5, 2.65, 7.44], [5.32, 8.16, 5.12], [7.24, 4.84, 0.67], [1.53, 6.97, 10.48], [8.22, 10.09, 3.9], [4.44, 6.64, 10.6], [0.09, 3.14, 6.41]]}}, "density": {"method": "The volume that VASP's r²SCAN+rVV10 gave after the learned potential's quench.", "known_error": "It was 4% from the measured density (root mean square) in 45 oxide glasses and dense films.", "g_per_cm3": 5.09}, "thermal_conductivity": {"method": "Calculated by the harmonic theory of Allen and Feldman, in r²SCAN+rVV10 without spin, by our plane-wave PAW DFT code. That relaxed the cell's atoms again at its volume, to 0.003 eV/Å, and found its force constants by perturbation theory, at 500 eV and Γ. They were interpolated to 4×4×4 wavevectors, with the long-ranged forces of the Born charges. A mode's diffusivity sums its couplings to the others by the heat flux, and we gave that sum's delta function a Gaussian's standard deviation of 1.1 meV, which is four spacings of the lower half of the modes. The modes have Bose–Einstein statistics, and the structure is frozen at every temperature. Anharmonicity, the long free paths of sound waves, any electrons' heat and a film's interfaces are left out.", "known_error": "It usually reads low, and it failed its check on films. For about 55 bulk oxide glasses at room temperature, it gave a median 0.8 of the measured value, and 0.65 to 1.1 for eight in ten. About a quarter of those were measured as diffusivities, which we multiplied by our own heat capacities. For 19 oxide and nitride films the median was 0.8 too, but that range was 0.5 to 1.6, and it predicted the changes between one laboratory's films no better than assuming none. In–Zn and In–Ga–Zn oxides read 0.45 to 0.75, and no oxide of Hf or Zr could be checked. Other temperatures are nearly unchecked, and the cold values can be much lower still, as Si₃N₄'s was at 100 K.", "at_300_k_w_per_m_k": 0.834, "along_x_y_and_z_at_300_k_w_per_m_k": [0.857, 0.835, 0.81], "by_temperature_w_per_m_k": {"100 K": 0.4, "150 K": 0.563, "200 K": 0.684, "250 K": 0.771, "300 K": 0.834, "400 K": 0.914, "500 K": 0.959, "600 K": 0.986}}, "dielectric_response": {"method": "Perturbation theory in r²SCAN+rVV10 by our DFT code, on a shifted 2×2×2 mesh, with the ions' part from the harmonic modes at Γ. One soft mode can dominate that part in a cell.", "known_error": "These weren't themselves checked against measurements. In 356 oxide cells both constants were a median 2% above those of a method in VASP, whose static constant erred by about 25% against measured oxides. That one was 1.6 to 1.8 times too high for five of nine films with much La or Zr, and only 0.4 to 0.6 of the four highest measured constants, those of Nb₂O₅, SrTa₂O₆, LaLuO₃ and a bismuth borate.", "electronic_dielectric_constant": 4.79, "static_dielectric_constant": 29.2, "mean_born_charges_e": {"La": 4.45, "O": -2.54, "Ti": 4.66}}, "notes_on_the_results": {"remarks": ["1 of the 6 melts showed Bragg peaks at first, and ended amorphous only when cooled again, faster."]}, "run_times": ["r²SCAN+rVV10 relaxation, perturbation theory with a field and Allen–Feldman sums in our DFT code (101 atoms): 607 s on 16 vCPUs (AMD EPYC)."]}